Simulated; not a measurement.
{"material": "β-Al₁.₂₅In₀.₅Ga₀.₂₅O₃/β-Al₀.₅Ga₁.₅O₃ on β-Ga₂O₃(−201)", "family": "junctions of β-Ga₂O₃'s alloys", "design": {"substrate": "beta-Ga2O3", "face": "-201", "first": "beta-Al1.25In0.5Ga0.25O3", "second": "beta-Al0.5Ga1.5O3"}, "junction": "β-Al₁.₂₅In₀.₅Ga₀.₂₅O₃/β-Al₀.₅Ga₁.₅O₃ on β-Ga₂O₃(−201)", "structure": "β-gallia", "substrate": "β-Ga₂O₃", "face": "(−201)", "method": {"program": "dft", "version": "0.2.0 for most permittivities and relaxations of superlattices", "settings": "PAW at 520 eV. Each layer is relaxed in r²SCAN as a strained bulk crystal. Its band edges are those of a dielectric-dependent hybrid, which is PBE0 with its share of exact exchange set once to the inverse of the layer's electronic permittivity in r²SCAN. r²SCAN adds the shifts from a finer k-mesh and from spin–orbit coupling. The potentials at the atoms of an r²SCAN superlattice line up the two layers, whose middles are held while the interfaces relax, and the barriers are the mean of its two interfaces'."}, "check_against_measurements": {"summary": "The barrier for electrons was compared with 10 measured junctions of β-(Al,Ga)₂O₃ on β-Ga₂O₃ (Bhuiyan et al., 2020, 2021 and 2023; Wakabayashi et al., 2018), each a valence offset from photoemission plus measured gaps, with up to 52% Al, which was rounded to eighths. Its mean error was 0.07 eV in a value and 0.12 eV in a change between two junctions, but nine of the ten come from one laboratory and are uncertain by 0.15 to 0.2 eV, and four are on (100), which isn't offered here since its calculated value depends by up to 0.2 eV on where the alloy's cell is cut. The barrier for holes, on which the type of alignment rests, failed its check, and the face's effect, alloys with In or more Al, other substrates and the gaps are unchecked.", "properties": {"barrier for electrons": {"bar": "met", "least_change_taken_as_resolved": "0.2 eV"}}, "failed": {"barrier for holes": "an error in a change of 0.133 eV, against a bar of 0.06 and 0.125 for predicting no change"}}, "warnings": "An alloy is one small ordered cell, the interfaces are undoped, and the atoms don't vibrate. Whether a layer could be grown, or would relax its strain, separate or take another structure, is untested.", "definitions": "The barrier for electrons is the second layer's conduction edge less the first's, and that for holes is the first's valence edge less the second's. Of the four methods, the last is the result, and the only one that the check against measurements speaks of. The substrate only sets the lattice in the plane. Strain is positive under tension, against a lattice that in an alloy is interpolated linearly between calculated ones.", "barriers_from_the_first_layer_into_the_second_eV": {"r²SCAN": {"electrons": -0.302, "holes": 0.28}, "HSE06": {"electrons": -0.225, "holes": 0.26}, "dielectric-dependent hybrid": {"electrons": -0.289, "holes": 0.113}, "that hybrid with spin–orbit coupling": {"electrons": -0.289, "holes": 0.112}}, "calculated_alignment": "staggered (type II)", "layers": [{"material": "β-Al₁.₂₅In₀.₅Ga₀.₂₅O₃", "is_an_ordered_model_of_an_alloy": true, "strains_along_the_cell_vectors_in_the_plane_percent": [-1.17, -0.43], "principal_strains_in_the_plane_percent": [-1.17, -0.43], "strain_along_the_growth_percent": 1.04, "mean_bonds_A": {"In–O": 2.131, "Al–O": 1.967, "Al–O in tetrahedra": 1.781, "Ga–O in tetrahedra": 1.821}, "electronic_permittivity_r2scan": 3.32, "share_of_exact_exchange": 0.301, "orbitals_of_the_edges_r2scan": {"valence": {"O 2p": 0.97, "Al 3p": 0.019}, "conduction": {"O 2s": 0.272, "O 2p": 0.119, "In 5s": 0.265, "In 5p": 0.023, "Al 3s": 0.17, "Al 3p": 0.009, "Ga 4s": 0.141}}, "gap_eV": {"r²SCAN": 3.265, "HSE06": 4.337, "dielectric-dependent hybrid": 5.584, "that hybrid with spin–orbit coupling": 5.586}, "structure_before_relaxing_A": {"symbols": ["O", "O", "O", "O", "O", "O", "O", "O", "O", "O", "O", "O", "In", "Al", "In", "Al", "Al", "Al", "Al", "Ga"], "cell": [[14.736743, 0.0, 0.0], [0.0, 3.039, 0.0], [3.444544, 0.0, 4.696088]], "positions": [[3.296923, 0.0, 1.019051], [10.665294, 1.5195, 1.019051], [13.062981, 0.0, 1.033139], [5.694609, 1.5195, 1.033139], [8.222229, 0.0, 1.244463], [15.590601, 1.5195, 1.244463], [9.959059, 0.0, 3.451625], [2.590687, 1.5195, 3.451625], [5.118307, 0.0, 3.662949], [12.486679, 1.5195, 3.662949], [14.884365, 0.0, 3.677037], [7.515993, 1.5195, 3.677037], [5.03116, 0.0, 0.028177], [12.399532, 1.5195, 0.028177], [13.150128, 0.0, 4.667912], [5.781756, 1.5195, 4.667912], [14.736586, 0.0, 1.807994], [7.368214, 1.5195, 1.807994], [3.444702, 0.0, 2.888094], [10.813073, 1.5195, 2.888094]]}, "structure_after_relaxing_A": {"symbols": ["O", "O", "O", "O", "O", "O", "O", "O", "O", "O", "O", "O", "In", "Al", "In", "Al", "Al", "Al", "Al", "Ga"], "cell": [[14.736743, 0.0, 0.0], [0.0, 3.039, 0.0], [3.430184, 0.0, 4.722011]], "positions": [[3.095505, 0.0, 1.123852], [10.918513, 1.5195, 0.992633], [13.229359, -0.0, 0.895846], [5.720578, 1.5195, 1.208305], [8.084279, 0.0, 1.398273], [15.520589, 1.5195, 1.27329], [10.021663, -0.0, 3.37841], [2.645405, 1.5195, 3.436139], [4.931233, 0.0, 3.813893], [12.537197, 1.5195, 3.503108], [15.072173, -0.0, 3.593595], [7.247699, 1.5195, 3.686165], [4.952433, 0.0, 0.028841], [12.579354, 1.5195, -0.063637], [13.196199, 0.0, 4.73338], [5.581914, 1.5195, 4.759197], [14.77426, -0.0, 1.795963], [7.295147, 1.5195, 1.911477], [3.383187, 0.0, 2.924111], [10.882584, 1.5195, 2.827267]]}}, {"material": "β-Al₀.₅Ga₁.₅O₃", "is_an_ordered_model_of_an_alloy": true, "strains_along_the_cell_vectors_in_the_plane_percent": [0.95, 1.06], "principal_strains_in_the_plane_percent": [0.95, 1.06], "strain_along_the_growth_percent": -0.75, "mean_bonds_A": {"Al–O": 1.952, "Ga–O": 2.0, "Ga–O in tetrahedra": 1.849}, "electronic_permittivity_r2scan": 3.57, "share_of_exact_exchange": 0.28, "orbitals_of_the_edges_r2scan": {"valence": {"O 2p": 0.984, "Ga 3d": 0.01}, "conduction": {"O 2s": 0.305, "O 2p": 0.045, "Al 3s": 0.078, "Ga 4s": 0.562, "Ga 4p": 0.009}}, "gap_eV": {"r²SCAN": 3.244, "HSE06": 4.371, "dielectric-dependent hybrid": 5.409, "that hybrid with spin–orbit coupling": 5.409}, "structure_before_relaxing_A": {"symbols": ["O", "O", "O", "O", "O", "O", "O", "O", "O", "O", "O", "O", "Al", "Ga", "Al", "Ga", "Ga", "Ga", "Ga", "Ga"], "cell": [[14.736743, 0.0, 0.0], [0.0, 3.039, 0.0], [3.377972, 0.0, 4.624077]], "positions": [[3.282477, 0.0, 1.003425], [10.650848, 1.5195, 1.003425], [13.048335, 0.0, 1.017297], [5.679963, 1.5195, 1.017297], [8.204587, 0.0, 1.22538], [15.572959, 1.5195, 1.22538], [9.910128, 0.0, 3.398696], [2.541756, 1.5195, 3.398696], [5.066381, 0.0, 3.60678], [12.434753, 1.5195, 3.60678], [14.832239, 0.0, 3.620652], [7.463867, 1.5195, 3.620652], [5.030761, 0.0, 0.027744], [12.399132, 1.5195, 0.027744], [13.083955, 0.0, 4.596332], [5.715583, 1.5195, 4.596332], [14.710956, 0.0, 1.78027], [7.342584, 1.5195, 1.78027], [3.40376, 0.0, 2.843807], [10.772131, 1.5195, 2.843807]]}, "structure_after_relaxing_A": {"symbols": ["O", "O", "O", "O", "O", "O", "O", "O", "O", "O", "O", "O", "Al", "Ga", "Al", "Ga", "Ga", "Ga", "Ga", "Ga"], "cell": [[14.736743, 0.0, 0.0], [0.0, 3.039, 0.0], [3.438344, 0.0, 4.616815]], "positions": [[3.378862, -0.0, 0.982559], [10.616387, 1.5195, 1.002012], [13.048662, 0.0, 1.018522], [5.714154, 1.5195, 0.951101], [8.254055, -0.0, 1.183468], [15.601822, 1.5195, 1.215454], [9.921033, 0.0, 3.433347], [2.573265, 1.5195, 3.401361], [5.126425, -0.0, 3.598293], [12.460933, 1.5195, 3.665714], [14.796225, 0.0, 3.634257], [7.5587, 1.5195, 3.614803], [5.054068, 0.0, 0.006472], [12.36268, 1.5195, 0.022532], [13.121019, -0.0, 4.610343], [5.812408, 1.5195, 4.594283], [14.721225, 0.0, 1.770674], [7.374949, 1.5195, 1.746745], [3.453862, -0.0, 2.846142], [10.800138, 1.5195, 2.87007]]}}], "superlattice": {"thicknesses_A": {"β-Al₀.₅Ga₁.₅O₃": 13.9, "β-Al₁.₂₅In₀.₅Ga₀.₂₅O₃": 14.2}, "atoms_held": [1, 4, 7, 10, 13, 16, 19, 22, 25, 28, 31, 34, 37, 40, 43, 46, 49, 52, 55, 58, 61, 64, 67, 70, 73, 76, 79, 82, 85, 88, 91, 94, 97, 100, 103, 106, 109, 112, 115, 118], "structure_before_relaxing_A": {"symbols": ["O", "O", "O", "O", "O", "O", "O", "O", "O", "O", "O", "O", "O", "O", "O", "O", "O", "O", "O", "O", "O", "O", "O", "O", "O", "O", "O", "O", "O", "O", "O", "O", "O", "O", "O", "O", "Al", "Al", "Al", "Ga", "Ga", "Ga", "Al", "Al", "Al", "Ga", "Ga", "Ga", "Ga", "Ga", "Ga", "Ga", "Ga", "Ga", "Ga", "Ga", "Ga", "Ga", "Ga", "Ga", "O", "O", "O", "O", "O", "O", "O", "O", "O", "O", "O", "O", "O", "O", "O", "O", "O", "O", "O", "O", "O", "O", "O", "O", "O", "O", "O", "O", "O", "O", "O", "O", "O", "O", "O", "O", "In", "In", "In", "Al", "Al", "Al", "In", "In", "In", "Al", "Al", "Al", "Al", "Al", "Al", "Al", "Al", "Al", "Al", "Al", "Al", "Ga", "Ga", "Ga"], "cell": [[14.736743, 0.0, 0.0], [0.0, 3.039, 0.0], [5.868841, 0.0, 28.016478]], "positions": [[3.378862, 0.0, 0.982559], [6.817206, 0.0, 5.599374], [10.25555, 0.0, 10.216189], [10.616387, 1.5195, 1.002012], [14.054731, 1.5195, 5.618827], [2.756332, 1.5195, 10.235642], [13.048662, 0.0, 1.018522], [1.750263, 0.0, 5.635337], [5.188607, 0.0, 10.252152], [5.714154, 1.5195, 0.951101], [9.152498, 1.5195, 5.567916], [12.590842, 1.5195, 10.184731], [8.254055, 0.0, 1.183468], [11.692399, 0.0, 5.800283], [15.130743, 0.0, 10.417098], [0.865079, 1.5195, 1.215454], [4.303423, 1.5195, 5.832269], [7.741767, 1.5195, 10.449084], [9.921033, 0.0, 3.433347], [13.359377, 0.0, 8.050162], [16.797721, 0.0, 12.666977], [2.573265, 1.5195, 3.401361], [6.011609, 1.5195, 8.018176], [9.449953, 1.5195, 12.634991], [5.126425, 0.0, 3.598293], [8.564769, 0.0, 8.215108], [12.003113, 0.0, 12.831923], [12.460933, 1.5195, 3.665714], [15.899277, 1.5195, 8.282529], [4.600878, 1.5195, 12.899344], [14.796225, 0.0, 3.634257], [3.497826, 0.0, 8.251072], [6.93617, 0.0, 12.867887], [7.5587, 1.5195, 3.614803], [10.997044, 1.5195, 8.231618], [14.435388, 1.5195, 12.848433], [5.054068, 0.0, 0.006472], [8.492412, 0.0, 4.623287], [11.930756, 0.0, 9.240102], [12.36268, 1.5195, 0.022532], [1.064281, 1.5195, 4.639347], [4.502625, 1.5195, 9.256162], [13.121019, 0.0, 4.610343], [16.559363, 0.0, 9.227158], [5.260964, 0.0, 13.843973], [5.812408, 1.5195, 4.594283], [9.250752, 1.5195, 9.211098], [12.689096, 1.5195, 13.827913], [14.721225, 0.0, 1.770674], [3.422826, 0.0, 6.387489], [6.86117, 0.0, 11.004304], [7.374949, 1.5195, 1.746745], [10.813293, 1.5195, 6.36356], [14.251637, 1.5195, 10.980375], [3.453862, 0.0, 2.846142], [6.892206, 0.0, 7.462957], [10.33055, 0.0, 12.079772], [10.800138, 1.5195, 2.87007], [14.238482, 1.5195, 7.486885], [2.940083, 1.5195, 12.1037], [13.410537, 0.0, 14.974297], [16.840721, 0.0, 19.696308], [5.534162, 0.0, 24.418319], [6.496802, 1.5195, 14.843078], [9.926986, 1.5195, 19.565089], [13.35717, 1.5195, 24.2871], [8.807648, 0.0, 14.746291], [12.237832, 0.0, 19.468302], [15.668016, 0.0, 24.190313], [16.03561, 1.5195, 15.05875], [4.729051, 1.5195, 19.780761], [8.159235, 1.5195, 24.502772], [3.662568, 0.0, 15.248718], [7.092752, 0.0, 19.970729], [10.522936, 0.0, 24.69274], [11.098878, 1.5195, 15.123735], [14.529062, 1.5195, 19.845746], [17.959246, 1.5195, 24.567757], [5.599952, 0.0, 17.228855], [9.030136, 0.0, 21.950866], [12.46032, 0.0, 26.672877], [12.960437, 1.5195, 17.286584], [16.390621, 1.5195, 22.008595], [19.820805, 1.5195, 26.730606], [15.246265, 0.0, 17.664338], [18.676449, 0.0, 22.386349], [7.36989, 0.0, 27.10836], [8.115486, 1.5195, 17.353553], [11.54567, 1.5195, 22.075564], [14.975854, 1.5195, 26.797575], [10.650462, 0.0, 17.44404], [14.080646, 0.0, 22.166051], [17.51083, 0.0, 26.888062], [17.562731, 1.5195, 17.53661], [6.256172, 1.5195, 22.258621], [9.686356, 1.5195, 26.980632], [15.267465, 0.0, 13.879286], [3.960906, 0.0, 18.601297], [7.39109, 0.0, 23.323308], [8.157643, 1.5195, 13.786808], [11.587827, 1.5195, 18.508819], [15.018011, 1.5195, 23.23083], [8.774488, 0.0, 18.583825], [12.204672, 0.0, 23.305836], [9.766015, 0.0, 0.011369], [15.896946, 1.5195, 18.609642], [19.32713, 1.5195, 23.331653], [2.15173, 1.5195, 0.037186], [10.352549, 0.0, 15.646408], [13.782733, 0.0, 20.368419], [17.212917, 0.0, 25.09043], [17.610179, 1.5195, 15.761922], [6.30362, 1.5195, 20.483933], [9.733804, 1.5195, 25.205944], [13.698219, 0.0, 16.774556], [17.128403, 0.0, 21.496567], [5.821844, 0.0, 26.218578], [6.460873, 1.5195, 16.677712], [9.891057, 1.5195, 21.399723], [13.321241, 1.5195, 26.121734]]}, "structure_after_relaxing_A": {"symbols": ["O", "O", "O", "O", "O", "O", "O", "O", "O", "O", "O", "O", "O", "O", "O", "O", "O", "O", "O", "O", "O", "O", "O", "O", "O", "O", "O", "O", "O", "O", "O", "O", "O", "O", "O", "O", "Al", "Al", "Al", "Ga", "Ga", "Ga", "Al", "Al", "Al", "Ga", "Ga", "Ga", "Ga", "Ga", "Ga", "Ga", "Ga", "Ga", "Ga", "Ga", "Ga", "Ga", "Ga", "Ga", "O", "O", "O", "O", "O", "O", "O", "O", "O", "O", "O", "O", "O", "O", "O", "O", "O", "O", "O", "O", "O", "O", "O", "O", "O", "O", "O", "O", "O", "O", "O", "O", "O", "O", "O", "O", "In", "In", "In", "Al", "Al", "Al", "In", "In", "In", "Al", "Al", "Al", "Al", "Al", "Al", "Al", "Al", "Al", "Al", "Al", "Al", "Ga", "Ga", "Ga"], "cell": [[14.736743, 0.0, 0.0], [0.0, 3.039, 0.0], [5.868841, 0.0, 28.016478]], "positions": [[3.260724, 0.0, 0.920399], [6.817206, 0.0, 5.599374], [10.24433, 0.0, 10.228864], [10.817088, 1.5195, 1.048174], [14.054731, 1.5195, 5.618827], [2.774111, 1.5195, 10.193256], [13.159915, 0.0, 0.918955], [1.750263, 0.0, 5.635337], [5.182829, 0.0, 10.287463], [5.560073, 1.5195, 0.910612], [9.152498, 1.5195, 5.567916], [12.573053, 1.5195, 10.172444], [8.005906, 0.0, 1.248442], [11.692399, 0.0, 5.800283], [15.134132, 0.0, 10.442055], [0.935474, 1.5195, 1.203662], [4.303423, 1.5195, 5.832269], [7.720637, 1.5195, 10.432023], [9.910335, 0.0, 3.404892], [13.359377, 0.0, 8.050162], [17.006453, 0.0, 12.575901], [2.591713, 1.5195, 3.406981], [6.011609, 1.5195, 8.018176], [9.370697, 1.5195, 12.635509], [5.127413, 0.0, 3.557083], [8.564769, 0.0, 8.215108], [11.892747, 0.0, 12.9339], [12.483639, 1.5195, 3.685438], [15.899277, 1.5195, 8.282529], [4.696317, 1.5195, 12.952228], [14.809064, 0.0, 3.621963], [3.497826, 0.0, 8.251072], [7.022541, 0.0, 12.908962], [7.535335, 1.5195, 3.647525], [10.997044, 1.5195, 8.231618], [14.246314, 1.5195, 12.828626], [4.915213, 0.0, -0.032424], [8.492412, 0.0, 4.623287], [11.916197, 0.0, 9.240259], [12.510783, 1.5195, -0.102025], [1.064281, 1.5195, 4.639347], [4.5148, 1.5195, 9.245016], [13.141459, 0.0, 4.618291], [16.559363, 0.0, 9.227158], [5.343288, 0.0, 13.881582], [5.797144, 1.5195, 4.604645], [9.250752, 1.5195, 9.211098], [12.541414, 1.5195, 13.955865], [14.787651, 0.0, 1.743633], [3.422826, 0.0, 6.387489], [6.874431, 0.0, 11.048781], [7.158372, 1.5195, 1.816503], [10.813293, 1.5195, 6.36356], [14.221326, 1.5195, 10.966601], [3.436618, 0.0, 2.786361], [6.892206, 0.0, 7.462957], [10.26505, 0.0, 12.107529], [10.834912, 1.5195, 2.907477], [14.238482, 1.5195, 7.486885], [3.11363, 1.5195, 12.027205], [13.503364, 0.0, 15.028969], [16.840721, 0.0, 19.696308], [5.534319, 0.0, 24.401792], [6.300224, 1.5195, 14.825073], [9.926986, 1.5195, 19.565089], [13.309795, 1.5195, 24.350534], [8.696008, 0.0, 14.831241], [12.237832, 0.0, 19.468302], [15.654867, 0.0, 24.171199], [16.195065, 1.5195, 15.051324], [4.729051, 1.5195, 19.780761], [8.155482, 1.5195, 24.523561], [3.897423, 0.0, 15.175517], [7.092752, 0.0, 19.970729], [10.501244, 0.0, 24.639856], [11.0208, 1.5195, 15.149165], [14.529062, 1.5195, 19.845746], [17.958008, 1.5195, 24.566029], [5.646476, 0.0, 17.301403], [9.030136, 0.0, 21.950866], [12.232157, 0.0, 26.757161], [12.963994, 1.5195, 17.295579], [16.390621, 1.5195, 22.008595], [19.88181, 1.5195, 26.71057], [15.266693, 0.0, 17.682854], [18.676449, 0.0, 22.386349], [7.456678, 0.0, 27.019807], [8.119196, 1.5195, 17.321832], [11.54567, 1.5195, 22.075564], [14.836241, 1.5195, 26.804134], [10.647685, 0.0, 17.461161], [14.080646, 0.0, 22.166051], [17.42704, 0.0, 26.847015], [17.619915, 1.5195, 17.483167], [6.256172, 1.5195, 22.258621], [9.844677, 1.5195, 26.979197], [15.373887, 0.0, 13.900844], [3.960906, 0.0, 18.601297], [7.404502, 0.0, 23.320021], [8.008757, 1.5195, 13.903511], [11.587827, 1.5195, 18.508819], [14.999931, 1.5195, 23.236509], [8.754383, 0.0, 18.580433], [12.204672, 0.0, 23.305836], [9.700356, 0.0, -0.003401], [15.917881, 1.5195, 18.60765], [19.32713, 1.5195, 23.331653], [2.282117, 1.5195, -0.084268], [10.277261, 0.0, 15.687942], [13.782733, 0.0, 20.368419], [17.192844, 0.0, 25.046786], [17.802851, 1.5195, 15.689353], [6.30362, 1.5195, 20.483933], [9.756316, 1.5195, 25.196514], [13.719987, 0.0, 16.824424], [17.128403, 0.0, 21.496567], [5.876941, 0.0, 26.180059], [6.437436, 1.5195, 16.661631], [9.891057, 1.5195, 21.399723], [13.14018, 1.5195, 26.211751]]}}, "run_times": ["r²SCAN relaxation of a strained layer in the DFT code, 2 runs (20 atoms): 30 to 32 s each on 16 vCPUs (AMD EPYC, Intel Xeon).", "r²SCAN bands and permittivity of a strained layer in the DFT code, 2 runs (20 atoms): 51 to 71 s each on 16 vCPUs (AMD EPYC, Intel Xeon).", "r²SCAN, HSE06, dielectric-dependent hybrid and spin–orbit levels of a strained layer in the DFT code, 2 runs (20 atoms): 43 to 83 s each on 16 vCPUs (AMD EPYC).", "r²SCAN relaxation of the superlattice (120 atoms): 61 s on 16 vCPUs (AMD EPYC)."]}